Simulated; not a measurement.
{"formula": "AgGaO2", "space_group": "Pna2_1", "property": "second-order optical susceptibility", "method": {"name": "r²SCAN perturbation theory to third order, for the electrons at low frequency with the ions held", "program": "The DFT code, with our own scripts for the figures over directions", "known_error": "In our tests on CdTe, ZnGeP₂, GaAs and ZnO, whose gaps in r²SCAN are under 1.5 eV, the largest entries were 1.2, 1.2, 1.35 and 3.2 times those measured with infrared light (ZnO's by Zu et al., arXiv:2304.14532), and a smaller entry was far rougher."}, "notes": ["The response has local fields but no excitons, and keeps r²SCAN's own gap, which is about 0.7 eV on its k-mesh, though a mesh can miss the band edges.", "d is half of χ⁽²⁾, in Voigt's notation with x, y and z along a, b and c. Symmetry, and Kleinman's at low frequency, gives the entries that aren't listed, and all change sign in the inverted crystal.", "A powder's d is Kurtz and Perry's root mean square over orientations, which ignores phase matching. The largest d is a size, without its sign.", "The remaining notes are on the crystal's structure and ground state.", "A real form can lie above another if it is made at high pressure or temperature. DFT can also misrank two forms, as r²SCAN puts rutile above anatase, and hcp Co above bcc.", "r²SCAN puts Cu's and Ag's filled d levels too high, so such a compound's gap is typically 0.8 to 1.5 eV too narrow, and can close."], "caution": "The crystal's structure or ground state is in some doubt; see the notes after the results.", "values": {"powder_d_pm_per_V": 47.6, "largest_d_with_pump_and_harmonic_polarised_alike_pm_per_V": 116, "light_polarised_for_that_d": "along c", "d_pm_per_V": {"d33": -116, "d32": 9.45, "d31": 6.95}, "refractive_indices_for_light_polarised": {"along a": 2.161, "along b": 2.194, "along c": 2.199}, "miller_ratio_pm_per_V": 0.887}, "structure": {"cell": {"a": 5.531, "b": 7.161, "c": 5.504}, "sites": [["Ag", "4a", 0.0479, 0.1292, 0], ["Ga", "4a", 0.0624, 0.6243, 0.0035], ["O", "4a", 0.0395, 0.5814, 0.3327], ["O", "4a", 0.1173, 0.1669, 0.4267]], "relaxed_in": "r²SCAN", "starting_structure": "a measured one from the Crystallography Open Database"}, "ground_state": {"method": "r²SCAN", "program": "dft", "energy_above_hull_meV_per_atom": 89, "magnetic_order": "none"}, "notes_on_the_results": {"notes": ["Miller's ratio is the powder's d over the cube of the mean linear susceptibility. The run bounds its own numerical error at 0.02 pm/V in an entry of d.", "The remaining notes are on the crystal's structure and ground state.", "The crystal lies 89 meV per atom above another structure of this formula, one from the Materials Project in space group P6_3/mmc."]}, "run_times": {"this_property": ["r²SCAN DFPT Raman tensors and χ⁽²⁾ with their ground state (16 atoms, 4×4×4 k-mesh, 567-point k-mesh for the density and further k-points of its own for the field's response): 22 min on 16 vCPUs (AMD EPYC)."]}}